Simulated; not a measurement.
{"formula": "NiS2", "space_group": "Pa-3", "property": "the band gap as a Kohn–Sham gap plus an explicit derivative discontinuity", "method": {"name": "the GLLB-SC potential, starting from the crystal as relaxed in r²SCAN", "program": "GPAW 26.7.0", "run_in": "GLLB-SC", "in_general": "Kuisma and colleagues' potential (2010) models exact exchange, and jumps when an electron is added. It runs self-consistently on the ground state's structure, in any antiferromagnetic order, without spin–orbit coupling. Against measured gaps (Tran and Blaha's list, 2017), at measured cells, ours err by 0.35 eV without bias for 29 common s–p semiconductors. They average 0.8 eV too high for 19 wide-gap insulators, and 0.9 too low for four copper(I) compounds. GPAW gives the levels and the discontinuity, and our own scripts find the band edges. Any check in JDFTx uses pseudopotentials from an atomic solver of our own, since it can't read GPAW's files.", "caveats": ["GLLB-SC is erratic for antiferromagnets. In our tests Fe₂O₃'s gap lay 2.8 eV over the measured one, and those of MnO, Cr₂O₃, CoO and NiO 0.3 to 1.3 under."]}, "notes": ["GLLB-SC is erratic for antiferromagnets. In our tests Fe₂O₃'s gap lay 2.8 eV over the measured one, and those of MnO, Cr₂O₃, CoO and NiO 0.3 to 1.3 under. Where a second program found a gap too, that differed from GPAW's by up to 0.9 eV."], "values": {"band_gap_in_GLLB-SC_in_eV": 0.74, "excess_of_the_least_direct_gap_over_the_band_gap_in_GLLB-SC_in_eV": 0.32}, "structure": {"cell": {"a": 5.695}, "sites": [["Ni", "4a", 0, 0, 0], ["S", "8c", 0.3953, 0.3953, 0.3953]], "relaxed_in": "r²SCAN", "starting_structure": "a measured one from the Crystallography Open Database"}, "notes_on_the_results": {"notes": ["Band gap in GLLB-SC, by GPAW, on the structure and in the magnetic order that r²SCAN gave: 0.74 eV, indirect. The least direct gap is 1.07 eV. That is in the zone of the magnetic cell, which is twice as large as the crystal's primitive cell and folds its bands. It began from free atoms with the ground state's moments, so a shell that has a choice of orbitals may have filled others than the ground state's.", "The Kohn–Sham levels lie 0.56 eV apart, and the derivative discontinuity raises the empty ones by 0.19 eV.", "Band gap in r²SCAN itself, by our DFT code in the ground state: 0.55 eV, indirect.", "Moments within atomic spheres in GLLB-SC: Ni 1.32 μB (r²SCAN has 1.30), S 0.08 to 0.24 μB (r²SCAN has 0.07)."], "on_the_method": {"caveats": ["The least direct gap is 1.07 eV. That is in the zone of the magnetic cell, which is twice as large as the crystal's primitive cell and folds its bands. It began from free atoms with the ground state's moments, so a shell that has a choice of orbitals may have filled others than the ground state's."]}}, "run_times": {"this_calculation": ["GPAW, GLLB-SC ground state and band-edge search (24 atoms, 4×4×4 k-mesh, spin-polarised): 42 min on 16 vCPUs (AMD EPYC)."]}}